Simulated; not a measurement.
{"formula": "YNi2Sn", "space_group": "Pmma", "property": "relaxed structure and formation energy", "method": {"name": "r²SCAN", "program": "dft", "known_error": "On alloys and other crystals with few anions or none in our tests, it missed measured formation enthalpies by 0.05 eV per atom and volumes by 1.5% on average. Its competing phases and elements may have used any of our builds. Put on one zero, their energies agreed within 0.13 meV per atom in nine of ten, but about one magnetic run in fifty ended in another state."}, "notes": ["A learned potential took the relaxation's first steps, and DFT finished it. No distortion of lower symmetry was looked for, except any that an order of spins or orbitals brings, so the crystal may be unstable against one.", "The values with spin–orbit coupling rest on a further run, with no atom moved. All the others leave it out.", "The hull is built from a list of measured and predicted phases of these elements, in the same method. Most of those were relaxed by a learned potential and then loosely by DFT, which in a few left the potential's cell as it was.", "In our tests the cohesive energies of 22 transition metals missed by 0.4 eV per atom on average, and a compound carries its elements' errors in proportion.", "The states at the Fermi level are averaged over about 0.1 eV.", "A label such as Ni1 counts that element's sites, in the structure's order.", "The formation energy is relative to hcp Y (ferromagnetic in r²SCAN, unlike the real metal; the moments lower that metal by about 40 meV per Y atom), ferromagnetic fcc Ni and grey Sn.", "r²SCAN puts grey tin, the reference for Sn, about 0.1 eV per atom too far below white tin, the metal (against the real difference in Mehl et al., arXiv:2010.07168). So a metal's formation energy can be about 0.1 eV too high for each Sn atom, as our fit to measured intermetallics also finds, with a wide scatter. That changes its energy above the hull only where elemental Sn is a competing phase."], "structure": {"cell": {"a": 5.146, "b": 4.03, "c": 6.888}, "sites": [["Y", "2e", 0.25, 0, 0.2698], ["Ni", "2b", 0, 0.5, 0], ["Ni", "2e", 0.25, 0, 0.8834], ["Sn", "2f", 0.25, 0.5, 0.6608]], "relaxed_in": "r²SCAN", "before_relaxation": {"source": "a calculated one from the Alexandria database", "space_group": "Pmma", "cell": {"a": 5.175, "b": 4.065, "c": 6.94}, "sites": [["Y", "2e", 0.25, 0, 0.2711], ["Ni", "2b", 0, 0.5, 0], ["Ni", "2e", 0.25, 0, 0.8834], ["Sn", "2f", 0.25, 0.5, 0.6571]]}}, "values": {"formation_energy_eV_per_atom": -0.504, "energy_above_hull_meV_per_atom": 38, "cohesive_energy_eV_per_atom": 4.68, "band_gap_eV": 0.0, "states_at_fermi_level_per_eV_per_atom": 0.59, "unenhanced_sommerfeld_coefficient_mJ_per_K2_per_mol_of_atoms": 1.38, "density_g_per_cm3": 7.56, "volume_Å3_per_atom": 17.86, "magnetic_order": "none", "formation_energy_with_spin_orbit_eV_per_atom": -0.505, "band_gap_with_spin_orbit_eV": 0.0, "states_at_fermi_level_with_spin_orbit_per_eV_per_atom": 0.59, "dimensions_of_bonding": 3, "is_polar": false, "nearest_neighbours_Å": {"Ni–Ni": 2.52, "Ni–Sn": 2.53, "Y–Ni": 2.66}, "neighbours": {"Y": "7 Ni (1 at 2.66, 2 at 2.78 and 4 at 3.03 Å) and 6 Sn (4 at 3.30 and 2 at 3.36 Å)", "Ni1": "6 Ni (4 at 2.52 and 2 at 2.57 Å), 2 Sn at 2.67 Å and 4 Y at 3.03 Å", "Ni2": "4 Ni at 2.52 Å, 2 Sn at 2.53 Å and 3 Y (1 at 2.66 and 2 at 2.78 Å)", "Sn": "4 Ni (2 at 2.53 and 2 at 2.67 Å) and 6 Y (4 at 3.30 and 2 at 3.36 Å)"}, "shortest_distances_of_other_pairs_Å": {"Sn–Sn": 3.39}, "lowest_mixture_of_other_formulas": [{"formula": "YNiSn", "space_group": "Pnma", "share_of_atoms": 0.562, "formation_energy_eV_per_atom": -0.708, "structure_is_from": "the Materials Project"}, {"formula": "YNi5Sn", "space_group": "P6_3/mmc", "share_of_atoms": 0.438, "formation_energy_eV_per_atom": -0.329, "structure_is_by_analogy": true}], "energy_above_that_mixture_meV_per_atom": 38}, "notes_on_the_results": {"notes": ["Another structure of this formula, one built by analogy with a form of YPt₂Sn, in space group P6_3/mmc, lies 8 meV per atom below the crystal. That structure has a formation energy of −0.512 eV per atom and 17.6 Å³ per atom, and is listed with 8 atoms in its primitive cell. On its own mesh of k-points, that structure's gap is zero in r²SCAN.", "No lower state came from starting with parallel or opposed spins."]}, "run_times": {"relaxation_and_ground_state": ["The learned potential PET-OMat, first guess at the structure, which DFT may not use (8 atoms): 10 s on 4 vCPUs (AMD EPYC).", "r²SCAN single point, 9 runs (8 atoms): from 8 s (72 k-points, spin-polarised) to 32 s (224 k-points, spin-polarised, light settings) on 4 vCPUs, summing to 2.1 min.", "r²SCAN single point, 3 runs (16 atoms, spin-polarised, light settings): from 12 s (112 k-points) to 17 s (120 k-points) on 16 vCPUs (AMD EPYC), summing to 46 s.", "r²SCAN relaxation, 2 runs (8 atoms): 10 s (630 k-points, 4 steps) and 17 s (280 k-points, 6 steps) on 16 vCPUs.", "r²SCAN single point with band energies (8 atoms, 320 k-points, bands at 270 k-points): 7 s on 16 vCPUs (AMD EPYC).", "r²SCAN single point with density of states (8 atoms, 180 k-points, 1,440-point k-mesh for the density of states): 10 s on 16 vCPUs (AMD EPYC).", "r²SCAN+SOC single point with density of states (8 atoms, 180 k-points, 1,440-point k-mesh for the density of states): 25 s on 16 vCPUs (AMD EPYC).", "Together these used 40 vCPU-minutes."]}}